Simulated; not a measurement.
{"material": "amorphous SiO₂/largely crystalline HfO₂ with an oxide layer of 75% Gd and 25% In", "family": "dipole layers between amorphous silica and largely crystalline hafnia", "design": {"dopant": "Gd", "codopant": "In", "share": 25}, "added_cations_1e14_per_cm2": {"Gd": 5.44, "In": 1.81}, "method": "Learned potentials made this structure. NEP89 quenched the two films, and PET-MAD relaxed them, and then, with every mass set to 25 u, melted the middle of the stack at 5000 K, held it at 3200 K for 4.5 ps, cooled it to 1400 K in 9 ps and then to 100 K, and relaxed it. r²SCAN in VASP at 420 eV (PAW, Γ point, dipole correction) then relaxed it for up to 12 steps, towards 0.12 eV/Å. Atoms tagged 0 stayed where the potentials put them, and those tagged 2 moved as one body. A threshold shift is the vacuum step of a blank, which is the same stack with a layer of HfO₂, less this stack's. The learned potential is poor for open 4f shells, so it melted Y in place of Gd, and only the DFT relaxation tells the two apart. There Gd is trivalent, with its 4f electrons held in the core, so their levels are left out of the gap. Our DFT code has no PAW file of Eu, Gd or Yb with 4f in the core, so VASP calculated these cells. The undoped ones are our DFT code's.", "check_against_measurements": "This method missed its check: for six elements, differences between mean shifts were 0.32 V off, where 0.25 was allowed and predicting no change gives 0.44. That supports a large change's direction, and not its size. The other quantities are unchecked. Measured with Gd alone, in other stacks: about −0.35 V from a cap of unknown dose, though +0.11 V without the gate's silicon overlayer (Caraveo-Frescas et al., Applied Physics Letters, 2012). No measured shift was compared for In.", "limits": "There is no silicon channel, gate metal or fixed charge, and the layer was put at the interface by hand. The potentials have no explicit long-range electrostatics. PET-MAD's energies favour large dipoles more than r²SCAN's do, so it probably exaggerates differences between layers. The slab's free faces can set its gap. The melt's height is fixed by an assumed volume for each oxide, which the added thickness mostly repeats.", "note": "This is one small glass. Its step scatters from glass to glass by 0.6 to 1.2 V, depending on the layer, so only the mean of many is a prediction. A state's shares are of its weight inside VASP's PAW spheres, and another division would give other shares.", "zero_of_the_shifts": "The blank only adds HfO₂ to HfO₂, which should shift nothing, yet its vacuum step lies 0.26 ± 0.05 V from that of the stack with no layer, for an unknown cause. So the zero of these shifts is unsure by about that much, and those from the blank were mostly more negative than the measured ones.", "threshold_shift_of_all_cells_V": {"mean": -0.324, "standard_error": 0.075, "cells": 127, "mean_from_the_stack_with_no_layer": -0.064}, "r2SCAN": {"vacuum_step_hafnia_less_silica_eV": -0.714, "slab_gap_eV": 3.488, "highest_filled_state_shares": {"O": 0.95, "Si": 0.0, "Hf": 0.05, "Gd": 0.0, "In": 0.0}, "lowest_empty_state_shares": {"O": 0.4, "Si": 0.01, "Hf": 0.06, "Gd": 0.1, "In": 0.43}, "threshold_shift_V": -1.285, "largest_force_left_eV_per_angstrom": 0.729, "dopants": {"Gd": {"effective_coordination_number": 5.32, "oxygen_bond_angstrom": 2.299, "share_of_its_oxygens_on_Si": 0.42, "share_of_its_oxygens_on_Hf": 0.54}, "In": {"effective_coordination_number": 4.1, "oxygen_bond_angstrom": 2.105, "share_of_its_oxygens_on_Si": 0.14, "share_of_its_oxygens_on_Hf": 0.57}}, "Si_O_Si_bridges": 44, "oxygens_on_one_Si": 8, "O_O_bonds": 0}, "HSE06_on_that_structure": {"slab_gap_eV": 4.555}, "structure_from_the_learned_potentials": {"cell_angstrom": [10.5, 10.5, 29.0], "elements": "O O O O Si O O Si O O O Si O O Si O O Si O O O O O O O O O O Si O Si O Si O O Si O Si O O O O Si O Si O O Si O O Si Si Si O O Si O O O O O Si Si O Si Si O Si Si Si O O O O O O O O O O O Hf Hf O Hf Hf O O O O O O O O O O O O O Hf O Hf O Hf O O O Hf O O O O Hf O O O O O Hf O Hf O Hf Hf Hf Hf Hf Hf Hf Hf O O O Hf Hf O O Hf O O O Hf O Hf Gd Gd In O In Gd O O Gd O O Gd Gd O O O O O O O", "tags": "10111101010011110011001101001001100010001001010101010111000000010100100111211111222121211122212122222212121112221111221211211111212212222222111211111111111111111111", "positions_angstrom": [[1.166, 2.146, 9.656], [8.316, 8.392, 5.421], [1.329, 4.583, 10.581], [10.112, 0.33, 15.842], [0.395, 3.257, 10.491], [8.874, 4.663, 13.228], [6.318, 6.711, 5.243], [3.952, 1.867, 11.482], [1.421, 1.264, 5.497], [6.68, 0.789, 10.192], [6.534, 1.057, 5.922], [5.37, 5.598, 5.934], [4.677, 9.602, 10.265], [3.842, 5.109, 9.731], [8.938, 7.552, 10.824], [9.51, 5.242, 18.118], [9.181, 1.003, 5.563], [1.27, 0.757, 8.794], [9.628, 7.697, 12.195], [7.708, 2.638, 11.895], [0.269, 9.429, 5.697], [5.67, 9.144, 5.729], [6.662, 4.506, 14.827], [3.453, 7.546, 9.035], [2.613, 5.385, 7.538], [3.442, 3.375, 11.695], [7.86, 4.992, 8.099], [8.038, 2.604, 7.279], [2.913, 4.772, 11.04], [3.978, 0.631, 5.698], [2.709, 4.539, 6.153], [9.136, 6.202, 10.036], [3.948, 8.182, 10.477], [3.137, 3.019, 6.451], [5.168, 0.045, 7.995], [8.206, 8.943, 8.322], [1.194, 10.179, 10.034], [0.126, 0.5, 6.08], [1.202, 4.577, 5.561], [2.591, 0.856, 7.867], [2.802, 0.802, 11.9], [9.595, 8.329, 7.743], [6.825, 8.054, 6.004], [4.936, 7.226, 11.243], [2.78, 1.459, 6.366], [4.274, 1.665, 9.902], [8.992, 4.563, 5.759], [7.793, 5.564, 14.235], [10.44, 6.802, 5.769], [2.064, 3.599, 16.782], [10.389, 5.257, 6.242], [1.853, 10.013, 11.582], [3.793, 6.082, 8.378], [10.434, 2.908, 12.001], [9.485, 3.629, 9.784], [6.866, 1.222, 11.774], [3.939, 5.173, 5.266], [8.042, 10.459, 7.756], [7.034, 8.044, 7.633], [0.086, 0.824, 7.692], [4.993, 6.322, 7.335], [9.786, 8.22, 6.128], [7.77, 4.099, 6.749], [8.278, 8.719, 9.954], [9.235, 4.966, 8.968], [5.232, 0.406, 9.542], [6.305, 4.276, 6.091], [5.329, 0.082, 6.372], [8.994, 3.07, 12.789], [7.97, 1.132, 6.644], [10.423, 5.112, 7.876], [2.649, 8.598, 11.429], [7.262, 1.82, 17.887], [4.585, 3.386, 20.034], [5.78, 6.951, 23.703], [5.068, 8.961, 17.913], [8.626, 3.264, 16.309], [1.98, 9.01, 18.845], [9.838, 3.51, 20.078], [9.337, 8.416, 17.917], [8.542, 1.699, 21.941], [1.822, 8.696, 23.329], [4.409, 10.448, 22.23], [4.767, 6.932, 20.178], [9.656, 3.449, 22.23], [5.787, 5.192, 19.601], [5.821, 5.194, 21.747], [7.175, 10.272, 19.474], [4.328, 5.11, 18.136], [4.392, 8.55, 14.212], [8.222, 6.945, 23.756], [2.97, 10.447, 23.754], [3.293, 5.198, 21.942], [0.774, 4.62, 14.8], [0.529, 6.949, 23.701], [6.413, 7.099, 16.35], [5.78, 3.447, 23.705], [0.572, 8.695, 21.744], [2.97, 3.447, 23.757], [1.822, 5.197, 23.329], [8.221, 10.446, 23.754], [7.074, 8.696, 23.331], [6.969, 4.937, 17.776], [1.822, 1.695, 23.33], [1.861, 3.649, 19.524], [0.57, 5.198, 21.743], [4.686, 1.437, 18.158], [0.219, 8.674, 19.482], [10.125, 6.91, 20.177], [3.293, 1.698, 21.941], [8.544, 8.696, 21.94], [8.542, 5.198, 21.939], [8.221, 6.702, 17.382], [3.296, 10.083, 16.221], [5.33, 1.579, 12.316], [7.192, 10.405, 15.767], [8.221, 3.449, 23.757], [5.82, 1.689, 21.748], [1.964, 5.53, 16.154], [0.57, 1.688, 21.745], [3.5, 3.119, 18.181], [4.58, 10.342, 20.13], [7.073, 1.695, 23.332], [5.983, 8.596, 19.66], [0.7, 1.918, 19.646], [0.556, 5.226, 19.474], [8.458, 3.478, 18.378], [5.386, 5.205, 16.383], [4.407, 3.448, 22.234], [6.07, 1.543, 19.602], [2.97, 6.947, 23.755], [5.821, 8.695, 21.747], [7.158, 7.026, 19.177], [9.659, 10.448, 22.228], [7.073, 5.197, 23.332], [3.293, 8.697, 21.94], [0.53, 3.449, 23.699], [4.408, 6.949, 22.231], [5.78, 10.448, 23.703], [0.529, 10.447, 23.701], [10.089, 0.02, 19.961], [3.45, 10.215, 18.254], [7.076, 3.432, 19.861], [9.659, 6.948, 22.228], [4.778, 6.651, 13.264], [0.589, 6.032, 13.253], [5.568, 9.037, 15.877], [1.479, 6.166, 17.979], [2.401, 9.062, 14.713], [0.088, 2.572, 15.881], [1.404, 7.261, 14.818], [6.959, 6.554, 13.289], [8.678, 0.086, 17.617], [7.614, 0.116, 12.631], [9.989, 1.984, 18.053], [9.268, 10.284, 13.982], [6.774, 2.276, 15.758], [2.747, 5.788, 12.29], [8.741, 6.268, 15.358], [9.177, 2.043, 14.016], [4.936, 3.249, 16.425], [2.22, 1.337, 18.539], [0.964, 9.874, 12.962], [3.794, 5.848, 15.337]]}, "structure_after_r2SCAN": {"cell_angstrom": [10.5, 10.5, 29.0], "elements": "O O O O Si O O Si O O O Si O O Si O O Si O O O O O O O O O O Si O Si O Si O O Si O Si O O O O Si O Si O O Si O O Si Si Si O O Si O O O O O Si Si O Si Si O Si Si Si O O O O O O O O O O O Hf Hf O Hf Hf O O O O O O O O O O O O O Hf O Hf O Hf O O O Hf O O O O Hf O O O O O Hf O Hf O Hf Hf Hf Hf Hf Hf Hf Hf O O O Hf Hf O O Hf O O O Hf O Hf Gd Gd In O In Gd O O Gd O O Gd Gd O O O O O O O", "tags": "10111101010011110011001101001001100010001001010101010111000000010100100111211111222121211122212122222212121112221111221211211111212212222222111211111111111111111111", "positions_angstrom": [[1.339, 2.243, 9.466], [8.316, 8.392, 5.421], [1.375, 4.569, 10.675], [10.473, 0.247, 15.331], [0.498, 3.226, 10.37], [9.178, 4.558, 12.649], [6.318, 6.711, 5.243], [4.049, 1.9, 11.456], [1.421, 1.264, 5.497], [6.719, 0.751, 10.074], [6.534, 1.057, 5.922], [5.37, 5.598, 5.934], [4.604, 9.687, 10.234], [3.886, 5.048, 9.666], [8.694, 7.422, 10.983], [9.954, 5.103, 17.457], [9.181, 1.003, 5.563], [1.27, 0.757, 8.794], [9.821, 7.933, 12.004], [7.78, 2.588, 11.621], [0.269, 9.429, 5.697], [5.67, 9.144, 5.729], [6.816, 4.95, 13.83], [3.404, 7.542, 8.981], [2.613, 5.385, 7.538], [3.526, 3.394, 11.72], [7.86, 4.992, 8.099], [8.038, 2.604, 7.279], [2.992, 4.747, 10.991], [3.978, 0.631, 5.698], [2.709, 4.539, 6.153], [9.216, 6.185, 10.034], [4.007, 8.2, 10.356], [3.137, 3.019, 6.451], [5.168, 0.045, 7.995], [8.206, 8.943, 8.322], [1.209, 10.232, 10.043], [0.126, 0.5, 6.08], [1.202, 4.577, 5.561], [2.591, 0.856, 7.867], [2.933, 0.795, 11.834], [9.595, 8.329, 7.743], [6.825, 8.054, 6.004], [5.128, 7.257, 10.916], [2.78, 1.459, 6.366], [4.364, 1.763, 9.869], [8.992, 4.563, 5.759], [8.201, 5.69, 13.389], [10.44, 6.802, 5.769], [2.508, 3.469, 16.172], [10.389, 5.257, 6.242], [1.98, 10.009, 11.495], [3.793, 6.082, 8.378], [10.583, 2.518, 11.756], [9.564, 3.604, 9.736], [6.925, 1.182, 11.631], [3.939, 5.173, 5.266], [8.042, 10.459, 7.756], [7.034, 8.044, 7.633], [0.086, 0.824, 7.692], [4.993, 6.322, 7.335], [9.786, 8.22, 6.128], [7.77, 4.099, 6.749], [8.148, 8.586, 9.939], [9.235, 4.966, 8.968], [5.24, 0.444, 9.504], [6.305, 4.276, 6.091], [5.329, 0.082, 6.372], [9.141, 2.913, 12.433], [7.97, 1.132, 6.644], [10.423, 5.112, 7.876], [2.721, 8.557, 11.341], [7.76, 1.638, 17.303], [5.025, 3.196, 19.392], [6.272, 6.746, 23.042], [5.474, 8.76, 17.329], [8.908, 3.3, 15.697], [2.479, 8.851, 18.175], [10.272, 3.332, 19.445], [9.881, 8.184, 17.259], [9.035, 1.494, 21.28], [2.315, 8.491, 22.669], [4.901, 10.243, 21.57], [5.274, 6.726, 19.524], [10.149, 3.245, 21.569], [6.185, 4.973, 18.965], [6.313, 4.989, 21.086], [7.603, 10.107, 18.904], [4.754, 4.896, 17.506], [4.801, 8.405, 13.668], [8.714, 6.741, 23.095], [3.463, 10.242, 23.093], [3.786, 4.993, 21.281], [1.092, 4.632, 14.339], [1.022, 6.744, 23.041], [6.887, 6.958, 15.72], [6.272, 3.242, 23.044], [1.065, 8.491, 21.084], [3.463, 3.242, 23.097], [2.314, 4.992, 22.669], [8.714, 10.242, 23.093], [7.567, 8.491, 22.67], [7.385, 4.848, 17.2], [2.315, 1.49, 22.669], [2.299, 3.461, 18.883], [1.063, 4.993, 21.083], [5.163, 1.318, 17.48], [0.748, 8.434, 18.827], [10.57, 6.712, 19.542], [3.786, 1.494, 21.28], [9.037, 8.492, 21.28], [9.034, 4.993, 21.279], [8.679, 6.575, 16.758], [3.828, 10.003, 15.651], [5.441, 1.61, 12.262], [7.673, 10.072, 15.339], [8.714, 3.244, 23.096], [6.313, 1.484, 21.087], [2.375, 5.441, 15.655], [1.062, 1.483, 21.085], [3.916, 2.953, 17.54], [5.04, 10.194, 19.48], [7.566, 1.49, 22.671], [6.446, 8.425, 19.026], [1.15, 1.76, 18.987], [0.978, 5.033, 18.871], [8.864, 3.359, 17.747], [5.844, 5.072, 15.782], [4.9, 3.244, 21.573], [6.515, 1.375, 18.962], [3.463, 6.742, 23.094], [6.314, 8.49, 21.086], [7.689, 6.983, 18.476], [10.151, 10.243, 21.568], [7.566, 4.992, 22.671], [3.786, 8.492, 21.28], [1.023, 3.244, 23.039], [4.901, 6.744, 21.57], [6.273, 10.243, 23.042], [1.022, 10.243, 23.041], [10.604, -0.195, 19.228], [3.925, 10.091, 17.661], [7.501, 3.265, 19.227], [10.151, 6.743, 21.568], [5.132, 6.43, 12.869], [0.75, 6.261, 12.956], [5.955, 8.854, 15.322], [1.931, 6.059, 17.495], [2.805, 8.998, 14.237], [0.45, 2.488, 15.252], [1.803, 7.234, 14.585], [7.624, 6.726, 12.17], [9.215, -0.094, 17.163], [7.618, 0.08, 12.515], [10.44, 1.942, 17.402], [9.441, 9.985, 13.6], [7.242, 1.953, 15.174], [2.977, 5.892, 12.111], [9.162, 6.402, 14.481], [9.186, 1.909, 13.684], [5.485, 3.141, 15.666], [2.669, 1.181, 17.896], [1.19, 9.827, 12.892], [4.196, 5.757, 14.887]]}, "run_times": ["melt and quench of 2 cells with the learned potential PET-MAD, 64 runs (164 atoms): 2,525 to 8,018 s each on 4 vCPUs (AMD EPYC, Intel Xeon).", "r²SCAN relaxation in VASP, 128 runs (164 atoms): 1,011 to 12,956 s each on 16 vCPUs (AMD EPYC, Intel Xeon).", "HSE06 single point in VASP, 4 runs (164 atoms): 1,352 to 2,880 s each on 16 vCPUs (AMD EPYC)."]}